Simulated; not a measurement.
{"material": "amorphous Hf₀.₇Nd₀.₃O₁.₃₅N₀.₃₄ on 4H-SiC", "family": "amorphous insulators on GaN and silicon carbide", "design": {"channel": "4H-SiC", "host": "Hf", "guest": "Nd", "share": 0.3, "nitrogen": 0.2}, "what": "one periodic stack of amorphous Hf₀.₇Nd₀.₃O₁.₃₅N₀.₃₄ and 4H-SiC(0001), with two interfaces", "formula": "Hf24Nd10C120H24N14O54Si120", "method": "Quenched from the melt with the learned potential PET-MAD, and partly relaxed in r²SCAN (our DFT code) with the channel's inner planes held. The barriers use this stack's line-up, HSE06 edges for the channel, and dielectric-dependent PBE0 edges for the vibrating glass. The channel is two mirrored halves, whose backs are capped with hydrogen and face each other across a gap.", "check_against_measurements": {"summary": "Barriers for holes were compared with 18 photoemission values from three groups, mostly of simple oxides on GaN. A change of insulator within one group's values was 0.63 eV off, against 1.03 eV for predicting no change, but among the metal oxides alone it was hardly better than predicting no change. Barriers for electrons failed the same check (1.6 eV off, no better than no change), and oxynitrides, the interface's own dipole and the other properties are unchecked.", "properties": {"barrier for holes": {"bar": "missed, with an error in a change of 0.63 eV, where 0.5 was allowed and predicting no change gives 1.03", "least_change_taken_as_resolved": "0.65 eV"}}, "failed": {"barrier for electrons": "an error in a change of 1.63 eV, against a bar of 0.50 and 1.60 for predicting no change"}}, "known_limit": "Against 12 measured cases on GaN and SiC, ten of this method's conduction edges were within about 0.8 eV, as often high as low. MgO's was about 3 eV too low, and that of an oxide of Al and Ti 1.5 eV too high. So a change in the barrier for electrons between insulators was no better than predicting none. Where our DFT code holds a lanthanide's 4f shell in the core, it uses pslibrary's PAW files with an added f projector. That projector was set by agreement with VASP, so a repeat in VASP isn't wholly independent.", "caveats": ["The learned potential treated Nd as La. DFT has Nd with its 4f shell in the core, so the edges leave out any 4f levels.", "By our own rule, a cell is partly crystallised if its cations' strongest Bragg peak is over half a perfect crystal's. Glassy ones have 0.15 to 0.4 of it, and some lie between.", "The hybrid's gaps of these glasses can miss those of real films by about 2 eV either way. Silica's is 9.9 eV against a measured 8.9 (Afanas'ev and Stesmans, 2000), and MgO's barriers on GaN are 2.3 eV for holes and 0.1 for electrons, against a measured 1.2 and 2.8 (Supardan and colleagues, 2019)."], "against_photoemission": "This very pair wasn't compared. In the check's HfO₂ on 4H-SiC, the insulator's conduction edge over the channel's valence edge is 0.23 eV above one group's measured value, and the barrier for holes is 0.57 eV above one group's measured value. Nitrogen moves the valence edge, and this design may miss by another amount.", "quench_ps": 13.8, "partly_crystallised": false, "strongest_bragg_peak_of_the_cations": 0.413, "barriers_ev": {"electrons": 0.032, "holes": 1.469}, "r2scan_gap_at_one_k_point_ev": 2.34, "largest_force_left_ev_angstrom": 0.128, "structure_from_learned_potential": {"lattice_angstrom": [[9.228, 5.328, 0.0], [-9.228, 5.328, 0.0], [0.0, 0.0, 44.098]], "sites_fractional": [["Si", 0.9966, 0.4979, 0.6207], ["Si", 0.168, 0.8361, 0.6224], ["Si", 0.0019, 0.0049, 0.6236], ["Si", 0.1659, 0.3336, 0.6202], ["Si", 0.3345, 0.6662, 0.6212], ["Si", 0.339, 0.1718, 0.6205], ["Si", 0.4976, 0.5006, 0.6204], ["Si", 0.6666, 0.8346, 0.6204], ["Si", 0.5026, 0.0027, 0.6226], ["Si", 0.6681, 0.3412, 0.6218], ["Si", 0.8312, 0.6689, 0.6215], ["Si", 0.8386, 0.1696, 0.6235], ["C", 0.1672, 0.6676, 0.6082], ["C", 0.3357, 0.0012, 0.6077], ["C", 0.1681, 0.1676, 0.6074], ["C", 0.3325, 0.5005, 0.6067], ["C", 0.4999, 0.8351, 0.6075], ["C", 0.5031, 0.3383, 0.6063], ["C", 0.6652, 0.6676, 0.6069], ["C", 0.8342, 0.0023, 0.608], ["C", 0.6701, 0.1716, 0.6096], ["C", 0.8331, 0.5042, 0.6069], ["C", 0.0, 0.8359, 0.6087], ["C", 0.9995, 0.3328, 0.6067], ["Si", 0.1668, 0.667, 0.5647], ["Si", 0.3337, 0.9998, 0.5646], ["Si", 0.1664, 0.1663, 0.5645], ["Si", 0.3331, 0.5, 0.564], ["Si", 0.4997, 0.8338, 0.5644], ["Si", 0.5007, 0.3343, 0.5639], ["Si", 0.6665, 0.6667, 0.5641], ["Si", 0.8339, 0.0009, 0.5648], ["Si", 0.6674, 0.1676, 0.5652], ["Si", 0.833, 0.5008, 0.5642], ["Si", 1.0, 0.8339, 0.565], ["Si", 0.9994, 0.3326, 0.5642], ["C", 0.1667, 0.5, 0.5502], ["C", 0.3333, 0.8333, 0.5502], ["C", 0.1667, 1.0, 0.5502], ["C", 0.3333, 0.3333, 0.5502], ["C", 0.5, 0.6667, 0.5502], ["C", 0.5, 0.1667, 0.5502], ["C", 0.6667, 0.5, 0.5502], ["C", 0.8333, 0.8333, 0.5502], ["C", 0.6667, 1.0, 0.5502], ["C", 0.8333, 0.3333, 0.5502], ["C", 0.0, 0.6667, 0.5502], ["C", 0.0, 0.1667, 0.5502], ["Si", 0.1667, 0.5, 0.5072], ["Si", 0.3333, 0.8333, 0.5072], ["Si", 0.1667, 1.0, 0.5072], ["Si", 0.3333, 0.3333, 0.5072], ["Si", 0.5, 0.6667, 0.5072], ["Si", 0.5, 0.1667, 0.5072], ["Si", 0.6667, 0.5, 0.5072], ["Si", 0.8333, 0.8333, 0.5072], ["Si", 0.6667, 1.0, 0.5072], ["Si", 0.8333, 0.3333, 0.5072], ["Si", 0.0, 0.6667, 0.5072], ["Si", 0.0, 0.1667, 0.5072], ["C", 0.1667, 0.6667, 0.4929], ["C", 0.3333, 0.0, 0.4929], ["C", 0.1667, 0.1667, 0.4929], ["C", 0.3333, 0.5, 0.4929], ["C", 0.5, 0.8333, 0.4929], ["C", 0.5, 0.3333, 0.4929], ["C", 0.6667, 0.6667, 0.4929], ["C", 0.8333, 0.0, 0.4929], ["C", 0.6667, 0.1667, 0.4929], ["C", 0.8333, 0.5, 0.4929], ["C", 0.0, 0.8333, 0.4929], ["C", 0.0, 0.3333, 0.4929], ["Si", 0.1667, 0.6667, 0.4501], ["Si", 0.3333, 0.0, 0.4501], ["Si", 0.1667, 0.1667, 0.4501], ["Si", 0.3333, 0.5, 0.4501], ["Si", 0.5, 0.8333, 0.4501], ["Si", 0.5, 0.3333, 0.4501], ["Si", 0.6667, 0.6667, 0.4501], ["Si", 0.8333, 0.0, 0.4501], ["Si", 0.6667, 0.1667, 0.4501], ["Si", 0.8333, 0.5, 0.4501], ["Si", 0.0, 0.8333, 0.4501], ["Si", 0.0, 0.3333, 0.4501], ["C", 1.0, 0.5, 0.436], ["C", 0.1667, 0.8333, 0.436], ["C", 0.0, 0.0, 0.436], ["C", 0.1667, 0.3333, 0.436], ["C", 0.3333, 0.6667, 0.436], ["C", 0.3333, 0.1667, 0.436], ["C", 0.5, 0.5, 0.436], ["C", 0.6667, 0.8333, 0.436], ["C", 0.5, 1.0, 0.436], ["C", 0.6667, 0.3333, 0.436], ["C", 0.8333, 0.6667, 0.436], ["C", 0.8333, 0.1667, 0.436], ["Si", 1.0, 0.5, 0.393], ["Si", 0.1667, 0.8333, 0.393], ["Si", 0.0, 0.0, 0.393], ["Si", 0.1667, 0.3333, 0.393], ["Si", 0.3333, 0.6667, 0.393], ["Si", 0.3333, 0.1667, 0.393], ["Si", 0.5, 0.5, 0.393], ["Si", 0.6667, 0.8333, 0.393], ["Si", 0.5, 1.0, 0.393], ["Si", 0.6667, 0.3333, 0.393], ["Si", 0.8333, 0.6667, 0.393], ["Si", 0.8333, 0.1667, 0.393], ["C", 0.1667, 0.6667, 0.3787], ["C", 0.3333, 0.0, 0.3787], ["C", 0.1667, 0.1667, 0.3787], ["C", 0.3333, 0.5, 0.3787], ["C", 0.5, 0.8333, 0.3787], ["C", 0.5, 0.3333, 0.3787], ["C", 0.6667, 0.6667, 0.3787], ["C", 0.8333, 0.0, 0.3787], ["C", 0.6667, 0.1667, 0.3787], ["C", 0.8333, 0.5, 0.3787], ["C", 0.0, 0.8333, 0.3787], ["C", 0.0, 0.3333, 0.3787], ["H", 0.1667, 0.6667, 0.3545], ["H", 0.3333, 0.0, 0.3545], ["H", 0.1667, 0.1667, 0.3545], ["H", 0.3333, 0.5, 0.3545], ["H", 0.5, 0.8333, 0.3545], ["H", 0.5, 0.3333, 0.3545], ["H", 0.6667, 0.6667, 0.3545], ["H", 0.8333, 0.0, 0.3545], ["H", 0.6667, 0.1667, 0.3545], ["H", 0.8333, 0.5, 0.3545], ["H", 0.0, 0.8333, 0.3545], ["H", 0.0, 0.3333, 0.3545], ["Si", 0.001, 0.5059, 0.0019], ["Si", 0.1661, 0.8353, 0.9992], ["Si", 0.9955, 0.0011, 0.9971], ["Si", 0.1654, 0.3389, 0.9992], ["Si", 0.335, 0.6711, 0.9999], ["Si", 0.3313, 0.1674, 0.9991], ["Si", 0.4954, 0.5015, 0.0019], ["Si", 0.6655, 0.8355, 0.0005], ["Si", 0.5009, 0.0017, 0.9996], ["Si", 0.6662, 0.3311, 0.0008], ["Si", 0.8295, 0.6666, 0.9999], ["Si", 0.8338, 0.1722, 0.9994], ["C", 0.1684, 0.6718, 0.0144], ["C", 0.3321, 0.0016, 0.0134], ["C", 0.1634, 0.1678, 0.0124], ["C", 0.3302, 0.5024, 0.015], ["C", 0.5, 0.8356, 0.0144], ["C", 0.498, 0.3334, 0.014], ["C", 0.6654, 0.6678, 0.0145], ["C", 0.8338, 0.0037, 0.0132], ["C", 0.6665, 0.1662, 0.0147], ["C", 0.8319, 0.5021, 0.0145], ["C", 0.9981, 0.8355, 0.0125], ["C", 0.0001, 0.3375, 0.0145], ["Si", 0.1674, 0.6679, 0.0572], ["Si", 0.333, 0.0002, 0.0567], ["Si", 0.1657, 0.1665, 0.0563], ["Si", 0.3323, 0.5003, 0.0574], ["Si", 0.5, 0.8337, 0.0571], ["Si", 0.4992, 0.3328, 0.057], ["Si", 0.6667, 0.6669, 0.0573], ["Si", 0.8339, 0.001, 0.0566], ["Si", 0.6668, 0.1662, 0.0571], ["Si", 0.833, 0.5004, 0.0573], ["Si", 0.9998, 0.8342, 0.0564], ["Si", 0.0001, 0.3339, 0.0572], ["C", 0.1667, 0.5, 0.0712], ["C", 0.3333, 0.8333, 0.0712], ["C", 0.1667, 1.0, 0.0712], ["C", 0.3333, 0.3333, 0.0712], ["C", 0.5, 0.6667, 0.0712], ["C", 0.5, 0.1667, 0.0712], ["C", 0.6667, 0.5, 0.0712], ["C", 0.8333, 0.8333, 0.0712], ["C", 0.6667, 1.0, 0.0712], ["C", 0.8333, 0.3333, 0.0712], ["C", 0.0, 0.6667, 0.0712], ["C", 0.0, 0.1667, 0.0712], ["Si", 0.1667, 0.5, 0.1142], ["Si", 0.3333, 0.8333, 0.1142], ["Si", 0.1667, 1.0, 0.1142], ["Si", 0.3333, 0.3333, 0.1142], ["Si", 0.5, 0.6667, 0.1142], ["Si", 0.5, 0.1667, 0.1142], ["Si", 0.6667, 0.5, 0.1142], ["Si", 0.8333, 0.8333, 0.1142], ["Si", 0.6667, 1.0, 0.1142], ["Si", 0.8333, 0.3333, 0.1142], ["Si", 0.0, 0.6667, 0.1142], ["Si", 0.0, 0.1667, 0.1142], ["C", 0.1667, 0.6667, 0.1285], ["C", 0.3333, 0.0, 0.1285], ["C", 0.1667, 0.1667, 0.1285], ["C", 0.3333, 0.5, 0.1285], ["C", 0.5, 0.8333, 0.1285], ["C", 0.5, 0.3333, 0.1285], ["C", 0.6667, 0.6667, 0.1285], ["C", 0.8333, 0.0, 0.1285], ["C", 0.6667, 0.1667, 0.1285], ["C", 0.8333, 0.5, 0.1285], ["C", 0.0, 0.8333, 0.1285], ["C", 0.0, 0.3333, 0.1285], ["Si", 0.1667, 0.6667, 0.1713], ["Si", 0.3333, 0.0, 0.1713], ["Si", 0.1667, 0.1667, 0.1713], ["Si", 0.3333, 0.5, 0.1713], ["Si", 0.5, 0.8333, 0.1713], ["Si", 0.5, 0.3333, 0.1713], ["Si", 0.6667, 0.6667, 0.1713], ["Si", 0.8333, 0.0, 0.1713], ["Si", 0.6667, 0.1667, 0.1713], ["Si", 0.8333, 0.5, 0.1713], ["Si", 0.0, 0.8333, 0.1713], ["Si", 0.0, 0.3333, 0.1713], ["C", 1.0, 0.5, 0.1854], ["C", 0.1667, 0.8333, 0.1854], ["C", 0.0, 0.0, 0.1854], ["C", 0.1667, 0.3333, 0.1854], ["C", 0.3333, 0.6667, 0.1854], ["C", 0.3333, 0.1667, 0.1854], ["C", 0.5, 0.5, 0.1854], ["C", 0.6667, 0.8333, 0.1854], ["C", 0.5, 1.0, 0.1854], ["C", 0.6667, 0.3333, 0.1854], ["C", 0.8333, 0.6667, 0.1854], ["C", 0.8333, 0.1667, 0.1854], ["Si", 1.0, 0.5, 0.2284], ["Si", 0.1667, 0.8333, 0.2284], ["Si", 0.0, 0.0, 0.2284], ["Si", 0.1667, 0.3333, 0.2284], ["Si", 0.3333, 0.6667, 0.2284], ["Si", 0.3333, 0.1667, 0.2284], ["Si", 0.5, 0.5, 0.2284], ["Si", 0.6667, 0.8333, 0.2284], ["Si", 0.5, 1.0, 0.2284], ["Si", 0.6667, 0.3333, 0.2284], ["Si", 0.8333, 0.6667, 0.2284], ["Si", 0.8333, 0.1667, 0.2284], ["C", 0.1667, 0.6667, 0.2427], ["C", 0.3333, 0.0, 0.2427], ["C", 0.1667, 0.1667, 0.2427], ["C", 0.3333, 0.5, 0.2427], ["C", 0.5, 0.8333, 0.2427], ["C", 0.5, 0.3333, 0.2427], ["C", 0.6667, 0.6667, 0.2427], ["C", 0.8333, 0.0, 0.2427], ["C", 0.6667, 0.1667, 0.2427], ["C", 0.8333, 0.5, 0.2427], ["C", 0.0, 0.8333, 0.2427], ["C", 0.0, 0.3333, 0.2427], ["H", 0.1667, 0.6667, 0.267], ["H", 0.3333, 0.0, 0.267], ["H", 0.1667, 0.1667, 0.267], ["H", 0.3333, 0.5, 0.267], ["H", 0.5, 0.8333, 0.267], ["H", 0.5, 0.3333, 0.267], ["H", 0.6667, 0.6667, 0.267], ["H", 0.8333, 0.0, 0.267], ["H", 0.6667, 0.1667, 0.267], ["H", 0.8333, 0.5, 0.267], ["H", 0.0, 0.8333, 0.267], ["H", 0.0, 0.3333, 0.267], ["O", 0.8101, 0.6662, 0.6596], ["N", 0.969, 0.477, 0.8491], ["O", 0.3462, 0.6601, 0.6591], ["Hf", 0.0323, 0.6162, 0.8089], ["Nd", 0.6148, 0.4406, 0.9318], ["O", 0.6178, 0.7192, 0.8329], ["O", 0.7272, 0.4742, 0.8272], ["O", 0.6254, 0.4128, 0.8811], ["O", 0.3403, 0.6718, 0.9628], ["O", 0.5994, 0.3489, 0.7216], ["N", 0.8779, 0.7314, 0.9031], ["O", 0.1723, 0.5133, 0.9118], ["O", 0.3209, 0.1617, 0.9612], ["Hf", 0.1728, 0.608, 0.8702], ["O", 0.4881, 0.743, 0.7682], ["N", 0.1654, 0.3488, 0.9595], ["O", 0.5091, 0.9841, 0.7235], ["O", 0.3492, 0.5762, 0.8623], ["Hf", 0.3858, 0.9375, 0.832], ["Hf", 0.0191, 0.1842, 0.6938], ["O", 0.152, 0.0424, 0.7738], ["Nd", 0.0816, 0.6388, 0.6942], ["Nd", 0.0642, 0.1425, 0.804], ["O", 0.8533, 0.175, 0.6615], ["O", 0.8013, 0.8498, 0.7769], ["Hf", 0.345, 0.5267, 0.9343], ["N", 0.7428, 0.9283, 0.8924], ["O", 0.639, 0.2712, 0.779], ["Hf", 0.0638, 0.8823, 0.8717], ["Nd", 0.6865, 0.0031, 0.7612], ["O", 0.8902, 0.4525, 0.7254], ["Hf", 0.0223, 0.3866, 0.7505], ["Hf", 0.8375, 0.5497, 0.8698], ["Hf", 0.309, 0.4783, 0.6897], ["N", 0.1705, 0.8447, 0.732], ["N", 0.1441, 0.7589, 0.8953], ["N", 0.9418, 0.7328, 0.8391], ["O", 0.0093, 0.2135, 0.9069], ["N", 0.9989, 0.013, 0.6627], ["O", 0.8864, 0.4702, 0.9121], ["O", 0.1196, 0.4315, 0.7089], ["Nd", 0.3932, 0.2599, 0.862], ["O", 0.5585, 0.6588, 0.9125], ["O", 0.4951, 0.998, 0.963], ["Hf", 0.6194, 0.6805, 0.7451], ["O", 0.251, 0.0009, 0.8452], ["O", 0.5466, 0.1607, 0.8389], ["O", 0.9784, 0.4843, 0.6569], ["Hf", 0.5099, 0.8442, 0.6892], ["O", 0.6677, 0.3234, 0.9644], ["Hf", 0.8855, 0.1044, 0.8716], ["Nd", 0.2367, 0.0441, 0.6936], ["O", 0.4885, 0.4973, 0.6584], ["O", 0.9051, 0.4103, 0.7864], ["O", 0.8255, 0.1556, 0.8311], ["Nd", 0.3546, 0.9517, 0.9243], ["N", 0.2368, 0.7164, 0.8281], ["O", 0.1709, 0.8394, 0.6597], ["O", 0.4263, 0.9568, 0.7867], ["O", 0.3617, 0.1843, 0.6565], ["O", 0.9911, 0.0002, 0.9583], ["Hf", 0.0056, 0.8588, 0.752], ["O", 0.8273, 0.6655, 0.9617], ["O", 0.0192, 0.0488, 0.8552], ["O", 0.2287, 0.2626, 0.7077], ["O", 0.1601, 0.827, 0.9611], ["O", 0.3437, 0.3488, 0.9119], ["O", 0.515, 0.9997, 0.6604], ["Hf", 0.9868, 0.3556, 0.9357], ["O", 0.8491, 0.1956, 0.9625], ["O", 0.4854, 0.5286, 0.7149], ["O", 0.3386, 0.6958, 0.7137], ["Hf", 0.5504, 0.7555, 0.8721], ["N", 0.8868, 0.1855, 0.732], ["Nd", 0.4192, 0.2622, 0.7705], ["Hf", 0.6384, 0.4977, 0.6889], ["O", 0.0051, 0.5192, 0.9644], ["O", 0.3235, 0.3017, 0.8156], ["Hf", 0.767, 0.4795, 0.7566], ["Hf", 0.7729, 0.8243, 0.9277], ["Nd", 0.7102, 0.2199, 0.6968], ["O", 0.4834, 0.5038, 0.965], ["O", 0.9871, 0.9831, 0.7182], ["Hf", 0.8266, 0.8411, 0.6884], ["O", 0.4581, 0.8801, 0.8706], ["N", 0.6026, 0.5263, 0.7766], ["O", 0.1699, 0.6169, 0.7704], ["O", 0.6619, 0.8288, 0.6581], ["Hf", 0.3234, 0.8095, 0.7518], ["Hf", 0.7621, 0.6788, 0.8086], ["Hf", 0.7421, 0.2937, 0.8203], ["O", 0.6731, 0.8353, 0.964], ["Hf", 0.1724, 0.1757, 0.9341], ["O", 0.2058, 0.0546, 0.903], ["Hf", 0.9979, 0.6725, 0.9323], ["Nd", 0.3494, 0.5635, 0.8051], ["N", 0.9175, 0.6713, 0.7779], ["O", 0.1545, 0.3551, 0.7784], ["N", 0.7855, 0.6645, 0.7196], ["O", 0.6691, 0.3608, 0.6595], ["O", 0.1647, 0.3381, 0.6575], ["N", 0.6768, 0.862, 0.7157]]}, "structure_after_r2scan": {"lattice_angstrom": [[9.228, 5.328, 0.0], [-9.228, 5.328, 0.0], [0.0, 0.0, 44.098]], "sites_fractional": [["Si", 0.9973, 0.4975, 0.6212], ["Si", 0.1674, 0.8324, 0.6225], ["Si", 0.0019, 0.0023, 0.6235], ["Si", 0.1654, 0.3317, 0.6197], ["Si", 0.3342, 0.6641, 0.6214], ["Si", 0.3398, 0.1695, 0.6211], ["Si", 0.4978, 0.4976, 0.6199], ["Si", 0.6672, 0.8325, 0.6206], ["Si", 0.5035, 0.0014, 0.6229], ["Si", 0.6686, 0.3376, 0.6216], ["Si", 0.8308, 0.6658, 0.6214], ["Si", 0.8384, 0.1686, 0.6232], ["C", 0.1677, 0.6658, 0.608], ["C", 0.3356, 0.9988, 0.608], ["C", 0.1687, 0.166, 0.6074], ["C", 0.3327, 0.4989, 0.6066], ["C", 0.5003, 0.8334, 0.6078], ["C", 0.5032, 0.3353, 0.6063], ["C", 0.6652, 0.6658, 0.6068], ["C", 0.8344, 0.0008, 0.6081], ["C", 0.6699, 0.169, 0.6092], ["C", 0.8333, 0.5018, 0.6069], ["C", 0.9999, 0.8334, 0.6086], ["C", 0.9994, 0.3322, 0.6067], ["Si", 0.1669, 0.6666, 0.5648], ["Si", 0.3338, 0.9994, 0.5649], ["Si", 0.1666, 0.1658, 0.5646], ["Si", 0.3331, 0.4997, 0.564], ["Si", 0.4997, 0.8335, 0.5646], ["Si", 0.5008, 0.3337, 0.564], ["Si", 0.6664, 0.6663, 0.5641], ["Si", 0.8339, 0.0006, 0.5649], ["Si", 0.6674, 0.1671, 0.5651], ["Si", 0.8331, 0.5004, 0.5643], ["Si", 1.0, 0.8335, 0.5651], ["Si", 0.9992, 0.3326, 0.5643], ["C", 0.1667, 0.5, 0.5502], ["C", 0.3333, 0.8333, 0.5502], ["C", 0.1667, 1.0, 0.5502], ["C", 0.3333, 0.3333, 0.5502], ["C", 0.5, 0.6667, 0.5502], ["C", 0.5, 0.1667, 0.5502], ["C", 0.6667, 0.5, 0.5502], ["C", 0.8333, 0.8333, 0.5502], ["C", 0.6667, 1.0, 0.5502], ["C", 0.8333, 0.3333, 0.5502], ["C", 0.0, 0.6667, 0.5502], ["C", 0.0, 0.1667, 0.5502], ["Si", 0.1667, 0.5, 0.5072], ["Si", 0.3333, 0.8333, 0.5072], ["Si", 0.1667, 1.0, 0.5072], ["Si", 0.3333, 0.3333, 0.5072], ["Si", 0.5, 0.6667, 0.5072], ["Si", 0.5, 0.1667, 0.5072], ["Si", 0.6667, 0.5, 0.5072], ["Si", 0.8333, 0.8333, 0.5072], ["Si", 0.6667, 1.0, 0.5072], ["Si", 0.8333, 0.3333, 0.5072], ["Si", 0.0, 0.6667, 0.5072], ["Si", 0.0, 0.1667, 0.5072], ["C", 0.1667, 0.6667, 0.4929], ["C", 0.3333, 0.0, 0.4929], ["C", 0.1667, 0.1667, 0.4929], ["C", 0.3333, 0.5, 0.4929], ["C", 0.5, 0.8333, 0.4929], ["C", 0.5, 0.3333, 0.4929], ["C", 0.6667, 0.6667, 0.4929], ["C", 0.8333, 0.0, 0.4929], ["C", 0.6667, 0.1667, 0.4929], ["C", 0.8333, 0.5, 0.4929], ["C", 0.0, 0.8333, 0.4929], ["C", 0.0, 0.3333, 0.4929], ["Si", 0.1667, 0.6667, 0.4501], ["Si", 0.3333, 0.0, 0.4501], ["Si", 0.1667, 0.1667, 0.4501], ["Si", 0.3333, 0.5, 0.4501], ["Si", 0.5, 0.8333, 0.4501], ["Si", 0.5, 0.3333, 0.4501], ["Si", 0.6667, 0.6667, 0.4501], ["Si", 0.8333, 0.0, 0.4501], ["Si", 0.6667, 0.1667, 0.4501], ["Si", 0.8333, 0.5, 0.4501], ["Si", 0.0, 0.8333, 0.4501], ["Si", 0.0, 0.3333, 0.4501], ["C", 1.0, 0.5, 0.436], ["C", 0.1667, 0.8333, 0.436], ["C", 0.0, 0.0, 0.436], ["C", 0.1667, 0.3333, 0.436], ["C", 0.3333, 0.6667, 0.436], ["C", 0.3333, 0.1667, 0.436], ["C", 0.5, 0.5, 0.436], ["C", 0.6667, 0.8333, 0.436], ["C", 0.5, 1.0, 0.436], ["C", 0.6667, 0.3333, 0.436], ["C", 0.8333, 0.6667, 0.436], ["C", 0.8333, 0.1667, 0.436], ["Si", 1.0, 0.5, 0.393], ["Si", 0.1667, 0.8333, 0.393], ["Si", 0.0, 0.0, 0.393], ["Si", 0.1667, 0.3333, 0.393], ["Si", 0.3333, 0.6667, 0.393], ["Si", 0.3333, 0.1667, 0.393], ["Si", 0.5, 0.5, 0.393], ["Si", 0.6667, 0.8333, 0.393], ["Si", 0.5, 1.0, 0.393], ["Si", 0.6667, 0.3333, 0.393], ["Si", 0.8333, 0.6667, 0.393], ["Si", 0.8333, 0.1667, 0.393], ["C", 0.1667, 0.6667, 0.3787], ["C", 0.3333, 0.0, 0.3787], ["C", 0.1667, 0.1667, 0.3787], ["C", 0.3333, 0.5, 0.3787], ["C", 0.5, 0.8333, 0.3787], ["C", 0.5, 0.3333, 0.3787], ["C", 0.6667, 0.6667, 0.3787], ["C", 0.8333, 0.0, 0.3787], ["C", 0.6667, 0.1667, 0.3787], ["C", 0.8333, 0.5, 0.3787], ["C", 0.0, 0.8333, 0.3787], ["C", 0.0, 0.3333, 0.3787], ["H", 0.1667, 0.6667, 0.3545], ["H", 0.3333, 0.0, 0.3545], ["H", 0.1667, 0.1667, 0.3545], ["H", 0.3333, 0.5, 0.3545], ["H", 0.5, 0.8333, 0.3545], ["H", 0.5, 0.3333, 0.3545], ["H", 0.6667, 0.6667, 0.3545], ["H", 0.8333, 0.0, 0.3545], ["H", 0.6667, 0.1667, 0.3545], ["H", 0.8333, 0.5, 0.3545], ["H", 0.0, 0.8333, 0.3545], ["H", 0.0, 0.3333, 0.3545], ["Si", 0.0005, 0.502, 0.0019], ["Si", 0.165, 0.8313, 0.9999], ["Si", 0.995, 0.998, 0.9974], ["Si", 0.1661, 0.3361, 0.9991], ["Si", 0.3354, 0.6683, 0.0001], ["Si", 0.3306, 0.1628, 0.9994], ["Si", 0.4959, 0.4979, 0.0018], ["Si", 0.6653, 0.8328, 0.0002], ["Si", 0.5015, 0.9993, 0.9996], ["Si", 0.6642, 0.3295, 0.9998], ["Si", 0.8296, 0.664, 0.9998], ["Si", 0.8329, 0.1695, 0.9993], ["C", 0.168, 0.6682, 0.0145], ["C", 0.3319, 0.9981, 0.0136], ["C", 0.1633, 0.165, 0.0124], ["C", 0.3311, 0.5, 0.0149], ["C", 0.5004, 0.8333, 0.0144], ["C", 0.4968, 0.3301, 0.0141], ["C", 0.6653, 0.6653, 0.0143], ["C", 0.8331, 0.0013, 0.0132], ["C", 0.6663, 0.1656, 0.0143], ["C", 0.8316, 0.4995, 0.0142], ["C", 0.9977, 0.8331, 0.0127], ["C", 0.0, 0.3345, 0.0144], ["Si", 0.1674, 0.6672, 0.0572], ["Si", 0.3331, 0.9996, 0.0567], ["Si", 0.1656, 0.1661, 0.0563], ["Si", 0.3324, 0.4998, 0.0573], ["Si", 0.5001, 0.8333, 0.057], ["Si", 0.4991, 0.3321, 0.0569], ["Si", 0.6665, 0.6663, 0.0571], ["Si", 0.8336, 0.0006, 0.0565], ["Si", 0.6667, 0.1662, 0.0569], ["Si", 0.8326, 0.4998, 0.057], ["Si", 0.9995, 0.8336, 0.0565], ["Si", 0.0001, 0.3334, 0.0571], ["C", 0.1667, 0.5, 0.0712], ["C", 0.3333, 0.8333, 0.0712], ["C", 0.1667, 1.0, 0.0712], ["C", 0.3333, 0.3333, 0.0712], ["C", 0.5, 0.6667, 0.0712], ["C", 0.5, 0.1667, 0.0712], ["C", 0.6667, 0.5, 0.0712], ["C", 0.8333, 0.8333, 0.0712], ["C", 0.6667, 1.0, 0.0712], ["C", 0.8333, 0.3333, 0.0712], ["C", 0.0, 0.6667, 0.0712], ["C", 0.0, 0.1667, 0.0712], ["Si", 0.1667, 0.5, 0.1142], ["Si", 0.3333, 0.8333, 0.1142], ["Si", 0.1667, 1.0, 0.1142], ["Si", 0.3333, 0.3333, 0.1142], ["Si", 0.5, 0.6667, 0.1142], ["Si", 0.5, 0.1667, 0.1142], ["Si", 0.6667, 0.5, 0.1142], ["Si", 0.8333, 0.8333, 0.1142], ["Si", 0.6667, 1.0, 0.1142], ["Si", 0.8333, 0.3333, 0.1142], ["Si", 0.0, 0.6667, 0.1142], ["Si", 0.0, 0.1667, 0.1142], ["C", 0.1667, 0.6667, 0.1285], ["C", 0.3333, 0.0, 0.1285], ["C", 0.1667, 0.1667, 0.1285], ["C", 0.3333, 0.5, 0.1285], ["C", 0.5, 0.8333, 0.1285], ["C", 0.5, 0.3333, 0.1285], ["C", 0.6667, 0.6667, 0.1285], ["C", 0.8333, 0.0, 0.1285], ["C", 0.6667, 0.1667, 0.1285], ["C", 0.8333, 0.5, 0.1285], ["C", 0.0, 0.8333, 0.1285], ["C", 0.0, 0.3333, 0.1285], ["Si", 0.1667, 0.6667, 0.1713], ["Si", 0.3333, 0.0, 0.1713], ["Si", 0.1667, 0.1667, 0.1713], ["Si", 0.3333, 0.5, 0.1713], ["Si", 0.5, 0.8333, 0.1713], ["Si", 0.5, 0.3333, 0.1713], ["Si", 0.6667, 0.6667, 0.1713], ["Si", 0.8333, 0.0, 0.1713], ["Si", 0.6667, 0.1667, 0.1713], ["Si", 0.8333, 0.5, 0.1713], ["Si", 0.0, 0.8333, 0.1713], ["Si", 0.0, 0.3333, 0.1713], ["C", 1.0, 0.5, 0.1854], ["C", 0.1667, 0.8333, 0.1854], ["C", 0.0, 0.0, 0.1854], ["C", 0.1667, 0.3333, 0.1854], ["C", 0.3333, 0.6667, 0.1854], ["C", 0.3333, 0.1667, 0.1854], ["C", 0.5, 0.5, 0.1854], ["C", 0.6667, 0.8333, 0.1854], ["C", 0.5, 1.0, 0.1854], ["C", 0.6667, 0.3333, 0.1854], ["C", 0.8333, 0.6667, 0.1854], ["C", 0.8333, 0.1667, 0.1854], ["Si", 1.0, 0.5, 0.2284], ["Si", 0.1667, 0.8333, 0.2284], ["Si", 0.0, 0.0, 0.2284], ["Si", 0.1667, 0.3333, 0.2284], ["Si", 0.3333, 0.6667, 0.2284], ["Si", 0.3333, 0.1667, 0.2284], ["Si", 0.5, 0.5, 0.2284], ["Si", 0.6667, 0.8333, 0.2284], ["Si", 0.5, 1.0, 0.2284], ["Si", 0.6667, 0.3333, 0.2284], ["Si", 0.8333, 0.6667, 0.2284], ["Si", 0.8333, 0.1667, 0.2284], ["C", 0.1667, 0.6667, 0.2427], ["C", 0.3333, 0.0, 0.2427], ["C", 0.1667, 0.1667, 0.2427], ["C", 0.3333, 0.5, 0.2427], ["C", 0.5, 0.8333, 0.2427], ["C", 0.5, 0.3333, 0.2427], ["C", 0.6667, 0.6667, 0.2427], ["C", 0.8333, 0.0, 0.2427], ["C", 0.6667, 0.1667, 0.2427], ["C", 0.8333, 0.5, 0.2427], ["C", 0.0, 0.8333, 0.2427], ["C", 0.0, 0.3333, 0.2427], ["H", 0.1667, 0.6667, 0.267], ["H", 0.3333, 0.0, 0.267], ["H", 0.1667, 0.1667, 0.267], ["H", 0.3333, 0.5, 0.267], ["H", 0.5, 0.8333, 0.267], ["H", 0.5, 0.3333, 0.267], ["H", 0.6667, 0.6667, 0.267], ["H", 0.8333, 0.0, 0.267], ["H", 0.6667, 0.1667, 0.267], ["H", 0.8333, 0.5, 0.267], ["H", 0.0, 0.8333, 0.267], ["H", 0.0, 0.3333, 0.267], ["O", 0.8083, 0.661, 0.6592], ["N", 0.9797, 0.4678, 0.8499], ["O", 0.3442, 0.6565, 0.6594], ["Hf", 0.039, 0.6073, 0.8083], ["Nd", 0.6277, 0.4575, 0.9301], ["O", 0.6233, 0.7005, 0.8336], ["O", 0.7415, 0.4644, 0.8261], ["O", 0.627, 0.3908, 0.8809], ["O", 0.3411, 0.6658, 0.9629], ["O", 0.6094, 0.3434, 0.7201], ["N", 0.879, 0.7177, 0.9033], ["O", 0.1773, 0.5065, 0.9116], ["O", 0.3141, 0.1461, 0.9615], ["Hf", 0.1809, 0.6016, 0.8702], ["O", 0.4923, 0.7382, 0.77], ["N", 0.1673, 0.3443, 0.9594], ["O", 0.5288, 0.988, 0.7231], ["O", 0.3588, 0.5723, 0.8621], ["Hf", 0.3898, 0.9247, 0.832], ["Hf", 0.0187, 0.1805, 0.6926], ["O", 0.1622, 0.031, 0.7769], ["Nd", 0.0996, 0.6352, 0.6946], ["Nd", 0.0761, 0.1442, 0.804], ["O", 0.8536, 0.1743, 0.6613], ["O", 0.8121, 0.8484, 0.7779], ["Hf", 0.3517, 0.5258, 0.9345], ["N", 0.7621, 0.9183, 0.8911], ["O", 0.6646, 0.2555, 0.7754], ["Hf", 0.0626, 0.8707, 0.872], ["Nd", 0.699, 0.9972, 0.7597], ["O", 0.9029, 0.4529, 0.7252], ["Hf", 0.032, 0.3858, 0.7504], ["Hf", 0.8408, 0.5338, 0.8691], ["Hf", 0.3129, 0.4673, 0.6887], ["N", 0.1808, 0.846, 0.7309], ["N", 0.1514, 0.7535, 0.896], ["N", 0.9494, 0.7216, 0.8394], ["O", 0.0123, 0.2055, 0.9068], ["N", 0.9998, 0.0074, 0.6629], ["O", 0.8892, 0.4601, 0.912], ["O", 0.1307, 0.4324, 0.7093], ["Nd", 0.3891, 0.2421, 0.8647], ["O", 0.5638, 0.6555, 0.9133], ["O", 0.499, 0.9952, 0.9631], ["Hf", 0.6152, 0.6681, 0.7453], ["O", 0.2612, 0.9886, 0.8485], ["O", 0.5357, 0.1641, 0.8304], ["O", 0.9828, 0.4885, 0.6573], ["Hf", 0.5168, 0.8431, 0.689], ["O", 0.6605, 0.3273, 0.9634], ["Hf", 0.8944, 0.0981, 0.8706], ["Nd", 0.2209, 0.031, 0.6917], ["O", 0.4888, 0.4917, 0.6578], ["O", 0.9181, 0.4064, 0.787], ["O", 0.8284, 0.1423, 0.8296], ["Nd", 0.3417, 0.9541, 0.9283], ["N", 0.2465, 0.7068, 0.827], ["O", 0.1678, 0.8312, 0.6599], ["O", 0.4189, 0.9609, 0.7857], ["O", 0.3636, 0.1796, 0.657], ["O", 0.9893, 0.9941, 0.9582], ["Hf", 0.0167, 0.8565, 0.7527], ["O", 0.8284, 0.6637, 0.9614], ["O", 0.0316, 0.0476, 0.8538], ["O", 0.2264, 0.254, 0.7053], ["O", 0.1564, 0.8202, 0.9617], ["O", 0.3516, 0.3438, 0.9126], ["O", 0.5211, 0.0003, 0.6607], ["Hf", 0.988, 0.348, 0.9355], ["O", 0.8494, 0.1915, 0.9624], ["O", 0.4882, 0.5213, 0.7145], ["O", 0.3477, 0.6978, 0.714], ["Hf", 0.5637, 0.7493, 0.8722], ["N", 0.8943, 0.1824, 0.7317], ["Nd", 0.4294, 0.2022, 0.783], ["Hf", 0.6397, 0.4891, 0.688], ["O", 0.0068, 0.5116, 0.9644], ["O", 0.3244, 0.2901, 0.819], ["Hf", 0.7688, 0.4755, 0.7547], ["Hf", 0.7909, 0.8283, 0.9296], ["Nd", 0.7124, 0.2161, 0.6974], ["O", 0.4849, 0.4949, 0.9648], ["O", 0.9909, 0.9737, 0.7186], ["Hf", 0.8283, 0.8321, 0.6891], ["O", 0.4852, 0.8842, 0.8675], ["N", 0.6096, 0.5205, 0.7776], ["O", 0.1716, 0.6147, 0.7681], ["O", 0.6651, 0.8261, 0.6583], ["Hf", 0.3292, 0.8042, 0.7519], ["Hf", 0.772, 0.674, 0.8078], ["Hf", 0.7538, 0.285, 0.818], ["O", 0.6749, 0.8318, 0.9635], ["Hf", 0.1753, 0.1751, 0.9341], ["O", 0.205, 0.0513, 0.903], ["Hf", 0.0015, 0.6616, 0.9321], ["Nd", 0.3686, 0.5504, 0.8067], ["N", 0.926, 0.6653, 0.7773], ["O", 0.1603, 0.3583, 0.7809], ["N", 0.7856, 0.6539, 0.7198], ["O", 0.6717, 0.3528, 0.6593], ["O", 0.1627, 0.3351, 0.6569], ["N", 0.6801, 0.8517, 0.7164]]}, "definitions": "The barrier for holes is the channel's valence edge less the insulator's, and that for electrons is the insulator's conduction edge less the channel's. By our own rule, the glass's valence edge passes over one filled level for every 20 anions, which in oxides usually puts it 0.2 to 0.7 eV under the highest, and with nitrogen can put it further. Its conduction edge passes over up to as many empty levels that are spread over fewer than ten atoms.", "run_times": ["r²SCAN and HSE06 on the channel's crystal in our DFT code (8 atoms): 8 s on 16 vCPUs (Intel Xeon).", "melt, quench and vibrations of the glass with PET-MAD, 6 runs (99 atoms): 1,152 to 2,224 s each on 4 vCPUs (AMD EPYC, Intel Xeon).", "r²SCAN relaxation of the glass in our DFT code, 6 runs (99 atoms): 257 to 959 s each on 16 vCPUs (Intel Xeon).", "levels of the glass in our DFT code, once with HSE06 and twice with dielectric-dependent PBE0, 6 runs (99 atoms): 677 to 1,333 s each on 16 vCPUs (Intel Xeon).", "melt and quench of the insulator on the channel with PET-MAD, 10 runs (270 atoms): 769 to 2,527 s each on 16 vCPUs (AMD EPYC, Intel Xeon).", "r²SCAN relaxation of the stack in our DFT code, 10 runs (366 atoms): 341 to 886 s each on 16 vCPUs (Intel Xeon)."]}